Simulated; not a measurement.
{"formula": "Ag6Mo10O33", "space_group": "P-1", "property": "point defect", "of": {"defect": "Ag vacancy", "site": ["Ag", "2i", 0.347, 0.0146, 0.2474]}, "method": {"name": "r²SCAN supercell at one k-point, searched from several starting structures in PBEsol, corrected for its size, and set against HSE06's band edges", "program": "VASP 6.6.1, with our DFT code for the band edges and the permittivity, and pydefect 0.10.1 for the correction"}, "notes": ["Charges from +1 to −1 were calculated, in a supercell of 98 atoms whose images lie 9.5 Å apart. There, at one mean-value k-point, away from Γ, VASP relaxed eleven defect structures with PBEsol, and then, with r²SCAN, the best at each charge that the defect held. A relaxation stops, often at its first step in the second functional, once it is predicted to gain under 4 meV more in the first or 8 meV in the second, and that gain is counted. One that runs out of steps may have up to 50 meV left. The size correction (after Kumagai and Oba) uses a static permittivity of 12 to 30 by axis. Of two sites it is on the one that is lowest at a charge of −1, by 0.33 eV in PBEsol. Its other charges were started only there, and on another site its levels may differ.", "In such a compound of Mo, HSE06's gap may be too wide as well as too narrow, and the levels' depths err with it. The edges' error also passes into the formation energies of charged states, and of those with a shallow or localised carrier.", "The remaining notes are on the crystal's structure and ground state.", "r²SCAN puts Cu's and Ag's filled d levels too high, so such a compound's gap is typically 0.8 to 1.5 eV too narrow, and can close."], "caution": "Some of these results are doubtful; see the notes after them.", "structure": {"cell": {"a": 7.527, "b": 8.18, "c": 11.269, "alpha": 83.68, "beta": 77.36, "gamma": 74.75}, "sites": [["Ag", "2i", 0.1606, 0.478, 0.2098], ["Ag", "2i", 0.347, 0.0146, 0.2474], ["Ag", "2i", 0.494, 0.4472, 0.7621], ["Mo", "2i", 0.0678, 0.7647, 0.5074], ["Mo", "2i", 0.1505, 0.2041, 0.97], ["Mo", "2i", 0.182, -0.0007, 0.6842], ["Mo", "2i", 0.2904, 0.797, 0.9836], ["Mo", "2i", 0.4348, 0.2281, 0.4922], ["O", "1a", 0, 0, 0], ["O", "2i", 0.0302, 0.0115, 0.3764], ["O", "2i", 0.0373, 0.6201, 0.6264], ["O", "2i", 0.0993, 0.1713, 0.7742], ["O", "2i", 0.1054, 0.6686, 0.0218], ["O", "2i", 0.1787, 0.2122, 0.1181], ["O", "2i", 0.1778, 0.6512, 0.3814], ["O", "2i", 0.1864, 0.1756, 0.5188], ["O", "2i", 0.215, 0.8273, 0.7879], ["O", "2i", 0.2574, 0.3539, 0.8887], ["O", "2i", 0.2937, 0.8242, 0.5303], ["O", "2i", 0.327, 0.8006, 0.1301], ["O", "2i", 0.3484, 0.0065, 0.9208], ["O", "2i", 0.3915, 0.3826, 0.5917], ["O", "2i", 0.4049, 0.3306, 0.3531], ["O", "2i", 0.4432, 0.0148, 0.6216], ["O", "2i", 0.4839, 0.6509, 0.9147]], "relaxed_in": "r²SCAN", "starting_structure": "a calculated one from the Materials Project"}, "values": {"host_band_gap_eV": 3.12, "stable_charges": [-1], "further_charges_may_be_stable": true, "transition_levels": [], "formation_energy_with_fermi_level_at_valence_band_top_eV": {"-1": 2.23}, "formation_energy_with_fermi_level_in_mid_gap_eV": 0.67, "growth_for_these_energies": {"chemical_potentials_from_elements_at_0_K_eV": {"Ag": 0.0}, "in_equilibrium_with": ["the phases into which the crystal would decompose, in its place", "elemental Ag", "solid MoO₃ from the Materials Project", "solid Ag₄Mo₅O₁₇ (structure by analogy)"]}}, "ground_state": {"method": "r²SCAN", "program": "our DFT code", "energy_above_hull_meV_per_atom": 15, "magnetic_order": "none"}, "notes_on_the_results": {"notes": ["Aligned by the mean electrostatic potential, HSE06's valence-band top lies 0.76 eV below r²SCAN's, and its conduction-band bottom 0.36 eV above r²SCAN's, whose gap is 2.00 eV with the supercell's settings. Unless it is said below, a deep level stays put while those edges move, so its depth changes by that edge's shift.", "It isn't known whether the defect can turn positive.", "At a charge of −1, its 5 nearest O (at first 2.34 to 2.62 Å away) move about 0.1 Å outwards. At a charge of 0 the defect has the localised hole. 58% of its orbital is on one Ag, with 6% on one O nearby. The Ag's 5 bonds to O, of 2.28 to 2.49 Å, change by between −0.30 and +0.23 Å. The Ag moves 0.49 Å relative to those neighbours.", "By these energies the crystal can't form from O₂ at 1000 K and 1 bar (−1.10 eV for O), so, of the growths that its competing phases allow, the one that needs the least of that gas is taken, whether or not it is the best. These energies put the crystal 15 meV per atom above its competing phases of other formulas, which is within the functional's error, so it is taken as level with them, which narrows the chemical potentials' range or fixes them.", "The following capture's numbers are only for information, and aren't settled, since the energy of one of its two charges isn't. At a charge of 0 the defect can capture an electron from the conduction-band bottom, which frees 2.30 eV. The atoms then move, by 7.6 amu^½ Å in mass-weighted distance, and give 0.60 eV to phonons, so the emission peaks at 1.70 eV. Of that relaxation, 0.19 eV is the correction for the cell's size, mostly for the ions' polarisation beyond it. The motion and its forces are only those within the cell. By the forces that set off that motion, the phonons' mean energy is 60 meV, and so the Huang–Rhys factor is 9.9. That makes the band 0.45 eV wide at half its height in the cold, and 0.49 eV at 300 K. The two states' parabolas cross 1.2 eV up, which is the classical barrier to capture without light. Any error in HSE06's gap passes into these energies.", "A hole traps itself beside it by 0.82 eV, and in the perfect crystal by 0.72 eV, so the defect hardly binds it, and the energy and levels at a charge of 0 aren't counted.", "These numbers aren't settled, and are only for information. With the Fermi level at the valence-band top, the formation energy came out at 1.41 eV at a charge of 0. A localised carrier's energy is from an orbital of the distorted cell without it, and moves with its band edge from r²SCAN to HSE06. Counted from the valence-band top, the runs put the level (0/−1) at 0.82 eV.", "With the Fermi level less than 0.89 eV below the conduction-band bottom its energy is below zero, so it would form until it had pushed the Fermi level back."], "on_the_method": {"known_error": "This sort of defect wasn't checked systematically, but donors' levels deeper than 0.1 eV were 0.4 eV from measured ones on average, and anion vacancies' 0.6 eV; formation energies were 0.5 eV off for Schottky and Frenkel pairs, nearly all in halides, and a like calculation of neutral oxygen vacancies was 0.8 eV off."}}, "run_times": {"this_property": ["Our DFT code, r²SCAN single point (49 atoms, 18 k-points): 11 s on 16 vCPUs (AMD EPYC).", "Our DFT code, HSE06 single point with band energies (49 atoms, 18 k-points, bands at 4 k-points): 8.1 min on 32 vCPUs (AMD EPYC).", "Our DFT code, r²SCAN single point with band energies (49 atoms, 32 k-points, bands at 4 k-points): 18 s on 16 vCPUs (AMD EPYC).", "Our DFT code, r²SCAN DFPT Γ-point phonons, permittivity and Born charges with their ground state (49 atoms, 32 k-points, further k-points of its own for the field's response): 8.8 min on 16 vCPUs (AMD EPYC).", "Our DFT code, r²SCAN DFPT Γ-point phonons with their ground state (49 atoms, 96 k-points): 34 min on 16 vCPUs (AMD EPYC).", "pydefect, finite-size charge corrections, 18 runs: 2 to 6 s each on 4 vCPUs, summing to 60 s.", "Its runs, timed or not, include those on the perfect crystal, and any on an element, but not those behind its hull of competing phases."]}}